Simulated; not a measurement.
{"formula": "Sr2ZnF6", "space_group": "P2_1/c", "property": "electric field gradients and quadrupole couplings", "method": {"name": "r²SCAN", "program": "dft", "known_error": "In our tests on 74 crystals, 83 quadrupole couplings of various elements lay typically 10% from the measured ones, and within 25% four times in five, though small ones can be far off."}, "notes": ["The gradients are for atoms at rest. Vzz is the tensor's principal value of largest size. A coupling is the size of eQVzz/h, for the isotope's tabulated quadrupole moment Q (Stone, IAEA, INDC(NDS)-0833, 2021). A site's number counts its element's sites in the structure's order.", "The remaining notes are on the crystal's structure and ground state.", "The gap of a halide in r²SCAN is typically 25 to 35% too narrow, by our tests."], "caution": "Some of these results are doubtful; see the notes after them.", "structure": {"cell": {"a": 5.382, "b": 6.508, "c": 9, "beta": 122.34}, "sites": [["Sr", "4e", 0.281, 0.1032, 0.7403], ["Zn", "2a", 0, 0, 0], ["F", "4e", 0.128, 0.0445, 0.2481], ["F", "4e", 0.2017, 0.7148, 0.0631], ["F", "4e", 0.3653, 0.1487, 0.0508]], "relaxed_in": "r²SCAN", "starting_structure": "a calculated one from the Alexandria database"}, "values": {"sites": {"Sr": {"Vzz_1e21_V_per_m2": -4.31, "asymmetry": 0.39, "isotope": "87Sr", "quadrupole_coupling_size_MHz": 31.8, "highest_NQR_line_MHz": 5.23}, "Zn": {"Vzz_1e21_V_per_m2": 2.73, "asymmetry": 0.94, "Vzz_axis": "at 89° to its shortest bond (to F)", "isotope": "67Zn", "quadrupole_coupling_size_MHz": 8.05, "highest_NQR_line_MHz": 2.15}, "F1": {"Vzz_1e21_V_per_m2": 4.29, "asymmetry": 0.45}, "F2": {"Vzz_1e21_V_per_m2": 4.47, "asymmetry": 0.94}, "F3": {"Vzz_1e21_V_per_m2": 3.54, "asymmetry": 0.45}}}, "ground_state": {"method": "r²SCAN", "program": "dft", "energy_above_hull_meV_per_atom": 50, "magnetic_order": "none"}, "notes_on_the_results": {"notes": ["Where the asymmetry is near 1, Vzz's sign and axis say little."]}, "run_times": {"this_property": ["r²SCAN single point with electric field gradients (18 atoms, 144 k-points): 7 s on 16 vCPUs (AMD EPYC)."]}}